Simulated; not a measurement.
{"formula": "CuAuAl2O4", "space_group": "P-6m2", "property": "relaxed structure and formation energy", "method": {"name": "r²SCAN", "program": "dft", "known_error": "On oxides and halides in our tests, it missed measured formation enthalpies by 0.07 eV per atom and volumes by 1% on average. Its competing phases and elements may have used any of our builds. Put on one zero, their energies agreed within 0.13 meV per atom in nine of ten, but about one magnetic run in fifty ended in another state."}, "notes": ["A learned potential took the relaxation's first steps, and DFT finished it. No distortion of lower symmetry was looked for, except any that an order of spins or orbitals brings, so the crystal may be unstable against one.", "The values with spin–orbit coupling rest on a further run, with no atom moved. All the others leave it out.", "The hull is built from a list of measured and predicted phases of these elements, in the same method. Most of those were relaxed by a learned potential and then loosely by DFT, which in a few left the potential's cell as it was.", "In our tests the cohesive energies of 22 transition metals missed by 0.4 eV per atom on average, and a compound carries its elements' errors in proportion.", "A label such as O1 counts that element's sites, in the structure's order.", "The formation energy is relative to fcc Cu, fcc Au, fcc Al and O₂ molecules.", "Our list of phases has no other structure of this formula, so none was compared.", "r²SCAN binds monovalent Cu in oxides too weakly against divalent Cu and the metal, by about 0.1 eV for each Cu atom in our test against measurement. So it makes Cu₂O unstable against CuO and Cu, though the real one is stable.", "r²SCAN puts Cu's and Ag's filled d levels too high, so such a compound's gap is typically 0.8 to 1.5 eV too narrow, and can close."], "values": {"formation_energy_eV_per_atom": -2.183, "energy_above_hull_meV_per_atom": 77, "cohesive_energy_eV_per_atom": 5.42, "band_gap_eV": 1.38, "gap_is_direct": false, "least_direct_gap_eV": 2.38, "density_g_per_cm3": 7.46, "volume_Å3_per_atom": 10.53, "magnetic_order": "none", "formation_energy_with_spin_orbit_eV_per_atom": -2.183, "band_gap_with_spin_orbit_eV": 1.29, "least_direct_gap_with_spin_orbit_eV": 2.08, "dimensions_of_bonding": 3, "is_polar": false, "nearest_neighbours_Å": {"Cu–O": 1.86, "Al–O": 1.91, "Au–O": 2.12}, "neighbours": {"Cu": "2 O at 1.86 Å (180° apart) and 6 Cu at 2.88 Å", "Au": "2 O at 2.12 Å (180° apart) and 6 Au at 2.88 Å", "Al": "6 O (3 at 1.91 and 3 at 1.92 Å) [AlO₆ octahedron, angles 83 to 98°]", "O1": "1 Cu at 1.86 Å and 3 Al at 1.92 Å", "O2": "3 Al at 1.91 Å and 1 Au at 2.12 Å"}, "shortest_distances_of_other_pairs_Å": {"Al–Al": 2.88, "Cu–Al": 3.27, "Au–Al": 3.49}, "lowest_mixture_of_other_formulas": [{"formula": "Al2O3", "space_group": "R-3c", "share_of_atoms": 0.625, "formation_energy_eV_per_atom": -3.308, "structure_is_from": "the Materials Project"}, {"formula": "CuO", "space_group": "C2/c", "share_of_atoms": 0.25, "formation_energy_eV_per_atom": -0.771, "structure_is_from": "the Materials Project"}, {"formula": "Au", "share_of_atoms": 0.125}], "energy_above_that_mixture_meV_per_atom": 77}, "structure": {"cell": {"a": 2.875, "c": 11.766}, "sites": [["Cu", "1a", 0, 0, 0], ["Au", "1d", "1/3", "2/3", 0.5], ["Al", "2i", "2/3", "1/3", 0.2394], ["O", "2g", 0, 0, 0.158], ["O", "2h", "1/3", "2/3", 0.3198]], "relaxed_in": "r²SCAN", "before_relaxation": {"source": "a calculated one from the Open Quantum Materials Database", "space_group": "P-6m2", "cell": {"a": 2.88, "c": 11.808}, "sites": [["Cu", "1a", 0, 0, 0], ["Au", "1d", "1/3", "2/3", 0.5], ["Al", "2i", "2/3", "1/3", 0.239], ["O", "2g", 0, 0, 0.1573], ["O", "2h", "1/3", "2/3", 0.3195]]}}, "notes_on_the_results": {"notes": ["Through its 6 O, Al shares edges with 6 Al. That count leaves out Cu and Au.", "No moments survive from a start with parallel spins.", "The band gap is indirect, from L to Γ. The least direct gap lies at L."]}, "run_times": {"relaxation_and_ground_state": ["The learned potential PET-MAD, first guess at the structure, which DFT may not use (8 atoms): 12 s on 4 vCPUs (Intel Xeon).", "r²SCAN single point, 3 runs (8 atoms): from 7 s (98 k-points) to 17 s (676 k-points) on 4 vCPUs (AMD EPYC), summing to 32 s.", "r²SCAN relaxation (8 atoms, 128 k-points, 6 steps): 12 s on 4 vCPUs (AMD EPYC).", "r²SCAN single point with band energies, 4 runs (8 atoms, 128 k-points): from 8 s (bands at 9 k-points) to 11 s (bands at 79 k-points) on 4 vCPUs (AMD EPYC), summing to 36 s.", "r²SCAN+SOC single point with band energies (8 atoms, 98 k-points, bands at 9 k-points): 14 s on 4 vCPUs (AMD EPYC).", "Together these used 7.1 vCPU-minutes."]}}